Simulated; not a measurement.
{"formula": "Sr3Fe2TcO9", "space_group": "C2/m", "property": "electric field gradients and quadrupole couplings", "method": {"name": "r²SCAN+U (U = 2.5 eV on Fe)", "program": "dft", "known_error": "In our tests on 74 crystals, none a known magnet or with a U, 83 quadrupole couplings lay typically 10% from the measured ones, but small ones can be far off, and in four salts with nearly degenerate d orbitals Fe's Mössbauer splittings were mostly 1.6 to 3 times too large."}, "notes": ["The gradients are for atoms at rest. Vzz is the tensor's principal value of largest size. A coupling is the size of eQVzz/h, for the isotope's tabulated quadrupole moment Q (Stone, IAEA, INDC(NDS)-0833, 2021). A site's number counts its element's sites in the structure's order.", "The gradients are those of the magnetic state, whose order, uneven filling of the orbitals or slight distortion can give a site a gradient or an asymmetry that the structure's symmetry forbids. Where it makes a site's atoms differ, the largest is given. An NQR line leaves out the hyperfine field of that order, which would split it.", "The remaining notes are on the crystal's structure and ground state.", "r²SCAN+U can choose the wrong magnetic order, or give one to a crystal that really has none."], "caution": "Some of these results are doubtful; see the notes after them.", "values": {"sites": {"Sr1": {"Vzz_1e21_V_per_m2": 3.19, "asymmetry": 0.17, "isotope": "87Sr", "quadrupole_coupling_size_MHz": 23.6, "highest_NQR_line_MHz": 3.92}, "Sr2": {"Vzz_1e21_V_per_m2": -2.96, "asymmetry": 0.58, "isotope": "87Sr", "quadrupole_coupling_size_MHz": 21.8, "highest_NQR_line_MHz": 3.54}, "Fe1": {"Vzz_1e21_V_per_m2": -1.48, "asymmetry": 0.21}, "Fe2": {"Vzz_1e21_V_per_m2": -9.71, "asymmetry": 0.07}, "Fe3": {"Vzz_1e21_V_per_m2": 4.58, "asymmetry": 0.32}, "Tc": {"Vzz_1e21_V_per_m2": null}, "O1": {"Vzz_1e21_V_per_m2": 4.72, "asymmetry": 0.09, "Vzz_axis": "along b (towards a neighbouring Fe)", "isotope": "17O", "quadrupole_coupling_size_MHz": 2.92, "highest_NQR_line_MHz": 0.875}, "O2": {"Vzz_1e21_V_per_m2": 5.3, "asymmetry": 0.16, "Vzz_axis": "towards a neighbouring Fe", "isotope": "17O", "quadrupole_coupling_size_MHz": 3.28, "highest_NQR_line_MHz": 0.979}, "O3": {"Vzz_1e21_V_per_m2": 5.34, "asymmetry": 0.05, "Vzz_axis": "towards a neighbouring Fe", "isotope": "17O", "quadrupole_coupling_size_MHz": 3.3, "highest_NQR_line_MHz": 0.991}, "O4": {"Vzz_1e21_V_per_m2": 3.49, "asymmetry": 0.19, "Vzz_axis": "along its bonds to Fe and Tc", "isotope": "17O", "quadrupole_coupling_size_MHz": 2.16, "highest_NQR_line_MHz": 0.643}, "O5": {"Vzz_1e21_V_per_m2": 3.54, "asymmetry": 0.27, "Vzz_axis": "along its bonds to Fe and Tc", "isotope": "17O", "quadrupole_coupling_size_MHz": 2.19, "highest_NQR_line_MHz": 0.648}, "O6": {"Vzz_1e21_V_per_m2": 4.28, "asymmetry": 0.21, "Vzz_axis": "along its bonds to Fe and Tc", "isotope": "17O", "quadrupole_coupling_size_MHz": 2.65, "highest_NQR_line_MHz": 0.788}, "O7": {"Vzz_1e21_V_per_m2": 3.79, "asymmetry": 0.16, "Vzz_axis": "along its bonds to Fe and Tc", "isotope": "17O", "quadrupole_coupling_size_MHz": 2.35, "highest_NQR_line_MHz": 0.701}, "O8": {"Vzz_1e21_V_per_m2": 4.39, "asymmetry": 0.05, "Vzz_axis": "along b (along its bonds to Fe and Tc)", "isotope": "17O", "quadrupole_coupling_size_MHz": 2.72, "highest_NQR_line_MHz": 0.814}}}, "structure": {"cell": {"a": 17.513, "b": 7.918, "c": 5.533, "beta": 108.3}, "sites": [["Sr", "4g", 0, 0.2354, 0], ["Sr", "8j", 0.16, 0.2423, 0.6577], ["Fe", "2c", 0, 0, 0.5], ["Fe", "2d", 0, 0.5, 0.5], ["Fe", "4i", 0.1641, 0, 0.1629], ["Tc", "4i", 0.3322, 0, 0.8342], ["O", "4h", 0, 0.2556, 0.5], ["O", "4i", 0.0777, 0, 0.3048], ["O", "4i", 0.0939, 0, 0.8213], ["O", "4i", 0.2431, 0, 0.5339], ["O", "4i", 0.2651, 0, 0.0439], ["O", "4i", 0.4021, 0, 0.6287], ["O", "4i", 0.4245, 0, 0.1296], ["O", "8j", 0.1695, 0.2578, 0.1693]], "relaxed_in": "r²SCAN+U (U = 2.5 eV on Fe)", "starting_structure": "a guess, made by putting other elements into another crystal's structure, and relaxing or resizing it with learned potentials"}, "ground_state": {"method": "r²SCAN+U", "program": "dft", "energy_above_hull_meV_per_atom": 0, "magnetic_order": "ferrimagnetic"}, "notes_on_the_results": {"notes": ["In 10²¹ V/m², Vzz comes out as +0.74 (asymmetry 0.13) at Tc. That isn't given as a value, since it changes much with the k-points.", "By Löwdin's projections, O1's p orbital along the axis of Vzz holds 1.65 electrons, and the two across it 1.73 each on average; O2's p orbital along the axis of Vzz holds 1.63 electrons, and the two across it 1.73 each on average; O3's p orbital along the axis of Vzz holds 1.63 electrons, and the two across it 1.73 each on average. These counts move charge from anions to cations, so they compare only between sites with like neighbours, and to about 0.03 electron. In our tests an imbalance of under 0.2 electron followed the gradient poorly.", "At Sr1, Sr2, Fe1, Fe2 and Fe3, a coarser mesh of k-points may change the gradient by up to a quarter, or by 0.04 × 10²¹ V/m² where it is small.", "The remaining notes are on the crystal's structure and ground state.", "The electrons with a U may settle in several states, and this is the lowest that a search found in this cell.", "The crystal comes out as a metal with its U, which suits insulators: a U favours moments, and an order of charges or orbitals that would open a gap can be missed."]}, "run_times": {"this_property": ["r²SCAN+U single point with electric field gradients, 2 runs (30 atoms, spin-polarised): 47 s (144 k-points) and 3.2 min (324 k-points) on 16 vCPUs.", "r²SCAN+U single point (30 atoms, 243 k-points, spin-polarised): 2.5 min on 16 vCPUs (Intel Xeon).", "Together these used 1.7 vCPU-hours."]}}